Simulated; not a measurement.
{"formula": "YSeF", "space_group": "P2_1/m", "property": "self-trapping of a carrier as a small polaron", "of": {"carrier": "electron"}, "method": {"name": "r²SCAN supercell at one k-point, searched from several distortions in PBEsol, with the carrier's self-interaction avoided by taking its energy from an orbital of the distorted, neutral cell and its forces from a run with a twentieth of it", "program": "VASP 6.6.1, with our DFT code for the permittivities", "known_error": "In 34 cases in oxides and halides, of which only three were free holes, it agreed with measurement on whether a carrier traps itself."}, "notes": ["A starting distortion around a single atom was calculated for Y, and for no other element. A lower state may have been missed, since the starting structures covered three of the four sites of Y.", "Only a few of the crystal's bonds and sites were distorted, so a trap elsewhere isn't ruled out.", "The remaining notes are on the crystal's structure and ground state.", "The gap in r²SCAN is typically 20 to 30% too narrow, by our tests."], "structure": {"cell": {"a": 9.982, "b": 4.086, "c": 13.033, "beta": 104.73}, "sites": [["Y", "2e", 0.0389, 0.25, 0.3799], ["Y", "2e", 0.377, 0.25, 0.8864], ["Y", "2e", 0.5443, 0.25, 0.3726], ["Y", "2e", 0.8831, 0.25, 0.8609], ["Se", "2e", 0.1602, 0.25, 0.9885], ["Se", "2e", 0.3289, 0.25, 0.4819], ["Se", "2e", 0.5868, 0.25, 0.7708], ["Se", "2e", 0.7579, 0.25, 0.2642], ["F", "2e", 0.0859, 0.25, 0.2062], ["F", "2e", 0.5503, 0.25, 0.0444], ["F", "2e", 0.9128, 0.25, 0.6935], ["F", "2e", 1.0189, 0.25, 0.5501]], "relaxed_in": "r²SCAN", "starting_structure": "a calculated one from the Materials Project"}, "values": {"trapping_energy_eV": 0.0}, "ground_state": {"method": "r²SCAN", "program": "our DFT code", "energy_above_hull_meV_per_atom": 12, "magnetic_order": "none"}, "notes_on_the_results": {"notes": ["The supercell has 72 atoms, and its images lie 10.0 Å apart. In that cell, at one mean-value k-point, away from Γ, VASP relaxed four starting distortions with PBEsol, in which none bound the electron, and then the likeliest of them with r²SCAN. In r²SCAN, at that k-point, the undistorted cell's lowest empty orbital is 85% on Y and 14% on Se, counting only what lies within spheres about the atoms, which would miss much of it if it is s-like.", "No self-trapped electron was found. From the likeliest starting structure it spread too far to count as localised in both functionals, even when the forces that it exerts on the atoms were artificially increased. So the trapping energy is given as 0. A large polaron, wider than the cell, isn't ruled out."]}, "run_times": {"this_property": ["Our DFT code, r²SCAN single point (24 atoms, 18 k-points): 19 s on 4 vCPUs (AMD EPYC).", "Our DFT code, r²SCAN DFPT Γ-point phonons, permittivity and Born charges with their ground state (24 atoms, 36 k-points, further k-points of its own for the field's response): 3.0 min on 16 vCPUs (AMD EPYC).", "pydefect, finite-size charge corrections, 2 runs: 3 s each on 4 vCPUs (AMD EPYC)."]}}